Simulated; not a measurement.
{"formula": "K3ZnMn2F9", "space_group": "P-3m1", "property": "Bader charges", "method": {"name": "r²SCAN+U (U = 1.7 eV on Mn), with Bader's analysis of the density", "program": "our DFT code", "known_error": "In our tests on over 100 crystals, our DFT code's and VASP's mean charges of an element differed by 0.01 e in the median, and by about 0.3 e at most, in perchlorates, where our DFT code's match a calculation with all the electrons."}, "notes": ["A Bader charge is not an oxidation state: in a salt it's usually smaller, and in an alloy it also counts how the atoms share the space.", "Our own script averages the atoms' charges, and gives any maximum of the density on a bond between two like atoms of a non-metal or metalloid to those atoms.", "The remaining notes are on the crystal's structure and ground state.", "In our tests on five chlorides and bromides, the gap in r²SCAN with a U was up to 1.5 eV too narrow. We have tested no fluoride, whose gap may be several eV too narrow.", "r²SCAN+U can choose the wrong magnetic order, or give one to a crystal that really has none."], "values": {"mean_charges_e": {"K": 0.9, "Zn": 1.51, "Mn": 1.64, "F": -0.83}, "mean_basin_volumes_Å3": {"K": 18.6, "Zn": 8.3, "Mn": 9.5, "F": 14.5}}, "structure": {"cell": {"a": 5.86, "c": 7.18}, "sites": [["K", "1a", 0, 0, 0], ["K", "2d", "1/3", "2/3", 0.3339], ["Zn", "1b", 0, 0, 0.5], ["Mn", "2d", "1/3", "2/3", 0.8284], ["F", "3e", 0.5, 0, 0], ["F", "6i", 0.1632, 0.8368, 0.662]], "relaxed_in": "r²SCAN+U (U = 1.7 eV on Mn)", "starting_structure": "a calculated one from the Alexandria database"}, "ground_state": {"method": "r²SCAN+U", "program": "our DFT code", "energy_above_hull_meV_per_atom": 2, "magnetic_order": "antiferromagnetic"}, "run_times": {"this_property": ["Our DFT code, r²SCAN+U single point with Bader charges (15 atoms, 243 k-points, spin-polarised): 25 s on 16 vCPUs (Intel Xeon)."]}}